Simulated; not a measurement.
{"formula": "LaBi7Ti6O24", "space_group": "P1", "property": "electric field gradients and quadrupole couplings", "method": {"name": "r²SCAN", "program": "dft", "known_error": "In our tests on 74 crystals, 83 quadrupole couplings of various elements lay typically 10% from the measured ones, and within 25% four times in five, though small ones can be far off."}, "notes": ["The gradients are for atoms at rest. Vzz is the tensor's principal value of largest size. A coupling is the size of eQVzz/h, for the isotope's tabulated quadrupole moment Q (Stone, IAEA, INDC(NDS)-0833, 2021, and for Bi arXiv:2503.19488). A site's number counts its element's sites in the structure's order. The gradients are calculated with harder PAW data than usual, which can change the gradients at elements other than Bi by about a tenth.", "Spin–orbit coupling is left out, which can move the gradients at and beside Bi. In our tests it moved some heavy elements' by next to nothing, and Bi's in Bi₂Se₃ by over half.", "The remaining notes are on the crystal's structure and ground state.", "With spin–orbit coupling a gap in r²SCAN is usually too narrow, so it needn't be nearer the real one than the gap without."], "caution": "Some of these results are doubtful; see the notes after them.", "values": {"sites": {"La": {"Vzz_1e21_V_per_m2": 6.05, "asymmetry": 0.19, "isotope": "139La", "quadrupole_coupling_size_MHz": 30.1, "highest_NQR_line_MHz": 6.43}, "Bi1": {"Vzz_1e21_V_per_m2": -28.8, "asymmetry": 0.26, "Vzz_axis": "at 26° to its shortest bond (to O)", "isotope": "209Bi", "quadrupole_coupling_size_MHz": 294, "highest_NQR_line_MHz": 48.7}, "Bi2": {"Vzz_1e21_V_per_m2": -41.0, "asymmetry": 0.4, "Vzz_axis": "at 18° to its shortest bond (to O)", "isotope": "209Bi", "quadrupole_coupling_size_MHz": 418, "highest_NQR_line_MHz": 68.8}, "Bi3": {"Vzz_1e21_V_per_m2": -41.2, "asymmetry": 0.38, "Vzz_axis": "at 17° to its shortest bond (to O)", "isotope": "209Bi", "quadrupole_coupling_size_MHz": 420, "highest_NQR_line_MHz": 69.2}, "Bi4": {"Vzz_1e21_V_per_m2": -26.3, "asymmetry": 0.92, "Vzz_axis": "at 39° to its shortest bond (to O)", "isotope": "209Bi", "quadrupole_coupling_size_MHz": 268, "highest_NQR_line_MHz": 41.4}, "Bi5": {"Vzz_1e21_V_per_m2": -23.1, "asymmetry": 0.27, "Vzz_axis": "at 31° to its shortest bond (to O)", "isotope": "209Bi", "quadrupole_coupling_size_MHz": 235, "highest_NQR_line_MHz": 39.0}, "Bi6": {"Vzz_1e21_V_per_m2": -41.1, "asymmetry": 0.44, "Vzz_axis": "at 21° to its shortest bond (to O)", "isotope": "209Bi", "quadrupole_coupling_size_MHz": 419, "highest_NQR_line_MHz": 68.7}, "Bi7": {"Vzz_1e21_V_per_m2": -40.5, "asymmetry": 0.42, "Vzz_axis": "at 22° to its shortest bond (to O)", "isotope": "209Bi", "quadrupole_coupling_size_MHz": 413, "highest_NQR_line_MHz": 67.9}, "Ti1": {"Vzz_1e21_V_per_m2": 1.72, "asymmetry": 0.29, "isotope": "49Ti", "quadrupole_coupling_size_MHz": 10.3, "highest_NQR_line_MHz": 2.19}, "Ti2": {"Vzz_1e21_V_per_m2": 2.08, "asymmetry": 0.7, "isotope": "49Ti", "quadrupole_coupling_size_MHz": 12.4, "highest_NQR_line_MHz": 2.53}, "Ti3": {"Vzz_1e21_V_per_m2": -2.18, "asymmetry": 0.8, "isotope": "49Ti", "quadrupole_coupling_size_MHz": 13.0, "highest_NQR_line_MHz": 2.6}, "Ti4": {"Vzz_1e21_V_per_m2": 2.14, "asymmetry": 0.56, "isotope": "49Ti", "quadrupole_coupling_size_MHz": 12.8, "highest_NQR_line_MHz": 2.65}, "Ti5": {"Vzz_1e21_V_per_m2": 2.59, "asymmetry": 0.65, "isotope": "49Ti", "quadrupole_coupling_size_MHz": 15.5, "highest_NQR_line_MHz": 3.17}, "Ti6": {"Vzz_1e21_V_per_m2": 1.14, "asymmetry": 0.87, "isotope": "49Ti", "quadrupole_coupling_size_MHz": 6.83, "highest_NQR_line_MHz": 1.35}, "O1": {"Vzz_1e21_V_per_m2": 3.37, "asymmetry": 0.22, "isotope": "17O", "quadrupole_coupling_size_MHz": 2.09, "highest_NQR_line_MHz": 0.62}, "O2": {"Vzz_1e21_V_per_m2": -2.49, "asymmetry": 0.47, "isotope": "17O", "quadrupole_coupling_size_MHz": 1.54, "highest_NQR_line_MHz": 0.445}, "O3": {"Vzz_1e21_V_per_m2": -3.23, "asymmetry": 0.2, "isotope": "17O", "quadrupole_coupling_size_MHz": 2.0, "highest_NQR_line_MHz": 0.594}, "O4": {"Vzz_1e21_V_per_m2": -0.72, "asymmetry": 0.79, "isotope": "17O", "quadrupole_coupling_size_MHz": 0.445, "highest_NQR_line_MHz": 0.122}, "O5": {"Vzz_1e21_V_per_m2": -2.97, "asymmetry": 0.15, "isotope": "17O", "quadrupole_coupling_size_MHz": 1.84, "highest_NQR_line_MHz": 0.55}, "O6": {"Vzz_1e21_V_per_m2": -0.93, "asymmetry": 0.49, "isotope": "17O", "quadrupole_coupling_size_MHz": 0.575, "highest_NQR_line_MHz": 0.165}, "O7": {"Vzz_1e21_V_per_m2": -2.86, "asymmetry": 0.91, "isotope": "17O", "quadrupole_coupling_size_MHz": 1.77, "highest_NQR_line_MHz": 0.475}, "O8": {"Vzz_1e21_V_per_m2": 2.08, "asymmetry": 0.88, "isotope": "17O", "quadrupole_coupling_size_MHz": 1.28, "highest_NQR_line_MHz": 0.346}, "O9": {"Vzz_1e21_V_per_m2": 2.7, "asymmetry": 0.94, "isotope": "17O", "quadrupole_coupling_size_MHz": 1.67, "highest_NQR_line_MHz": 0.447}, "O10": {"Vzz_1e21_V_per_m2": -2.95, "asymmetry": 0.17, "isotope": "17O", "quadrupole_coupling_size_MHz": 1.82, "highest_NQR_line_MHz": 0.544}, "O11": {"Vzz_1e21_V_per_m2": 3.02, "asymmetry": 0.32, "isotope": "17O", "quadrupole_coupling_size_MHz": 1.87, "highest_NQR_line_MHz": 0.55}, "O12": {"Vzz_1e21_V_per_m2": -2.53, "asymmetry": 0.65, "isotope": "17O", "quadrupole_coupling_size_MHz": 1.56, "highest_NQR_line_MHz": 0.439}, "O13": {"Vzz_1e21_V_per_m2": -2.37, "asymmetry": 0.44, "isotope": "17O", "quadrupole_coupling_size_MHz": 1.47, "highest_NQR_line_MHz": 0.425}, "O14": {"Vzz_1e21_V_per_m2": -2.61, "asymmetry": 0.93, "isotope": "17O", "quadrupole_coupling_size_MHz": 1.62, "highest_NQR_line_MHz": 0.432}, "O15": {"Vzz_1e21_V_per_m2": -3.19, "asymmetry": 0.34, "isotope": "17O", "quadrupole_coupling_size_MHz": 1.98, "highest_NQR_line_MHz": 0.581}, "O16": {"Vzz_1e21_V_per_m2": -2.1, "asymmetry": 0.23, "isotope": "17O", "quadrupole_coupling_size_MHz": 1.3, "highest_NQR_line_MHz": 0.386}, "O17": {"Vzz_1e21_V_per_m2": -1.97, "asymmetry": 0.75, "isotope": "17O", "quadrupole_coupling_size_MHz": 1.22, "highest_NQR_line_MHz": 0.336}, "O18": {"Vzz_1e21_V_per_m2": -1.84, "asymmetry": 0.79, "isotope": "17O", "quadrupole_coupling_size_MHz": 1.14, "highest_NQR_line_MHz": 0.312}, "O19": {"Vzz_1e21_V_per_m2": -3.34, "asymmetry": 0.72, "isotope": "17O", "quadrupole_coupling_size_MHz": 2.07, "highest_NQR_line_MHz": 0.572}, "O20": {"Vzz_1e21_V_per_m2": -3.45, "asymmetry": 0.72, "isotope": "17O", "quadrupole_coupling_size_MHz": 2.14, "highest_NQR_line_MHz": 0.592}, "O21": {"Vzz_1e21_V_per_m2": -2.48, "asymmetry": 0.29, "isotope": "17O", "quadrupole_coupling_size_MHz": 1.54, "highest_NQR_line_MHz": 0.453}, "O22": {"Vzz_1e21_V_per_m2": 2.02, "asymmetry": 0.46, "isotope": "17O", "quadrupole_coupling_size_MHz": 1.25, "highest_NQR_line_MHz": 0.36}, "O23": {"Vzz_1e21_V_per_m2": 1.81, "asymmetry": 0.85, "isotope": "17O", "quadrupole_coupling_size_MHz": 1.12, "highest_NQR_line_MHz": 0.304}, "O24": {"Vzz_1e21_V_per_m2": -2.37, "asymmetry": 0.4, "isotope": "17O", "quadrupole_coupling_size_MHz": 1.47, "highest_NQR_line_MHz": 0.427}}}, "structure": {"cell": {"a": 5.417, "b": 5.445, "c": 16.851, "alpha": 99.24, "beta": 89.93, "gamma": 90.15}, "sites": [["La", "1a", 0.0083, 0.0007, -0.0017], ["Bi", "1a", 0.0077, 0.8349, 0.7378], ["Bi", "1a", 0.025, 0.094, 0.2939], ["Bi", "1a", 0.4793, 0.5922, 0.2934], ["Bi", "1a", 0.5151, 0.4796, 0.0092], ["Bi", "1a", 0.4967, 0.3342, 0.7378], ["Bi", "1a", 0.5237, 0.1736, 0.4474], ["Bi", "1a", 0.9812, 0.6749, 0.447], ["Ti", "1a", 0.0063, 0.587, 0.1283], ["Ti", "1a", -0.0011, 0.3226, 0.6149], ["Ti", "1a", 0.501, 0.9481, 0.8731], ["Ti", "1a", 0.5021, 0.822, 0.6148], ["Ti", "1a", 0.503, 0.0757, 0.1291], ["Ti", "1a", 0.996, 0.4497, 0.8741], ["O", "1a", 0.0608, 0.4408, 0.7574], ["O", "1a", 0.0596, 0.6429, 0.2334], ["O", "1a", 0.2132, 0.6294, 0.6267], ["O", "1a", 0.2099, 0.2, 0.889], ["O", "1a", 0.2328, 0.3116, 0.0946], ["O", "1a", 0.2757, 0.7113, 0.8923], ["O", "1a", 0.2417, 0.4102, 0.3717], ["O", "1a", 0.2707, 0.8109, 0.0952], ["O", "1a", 0.2614, 0.9097, 0.3716], ["O", "1a", 0.2833, 0.128, 0.6276], ["O", "1a", 0.4359, 0.9337, 0.757], ["O", "1a", 0.4457, 0.1456, 0.2342], ["O", "1a", 0.5546, 0.7784, 0.5108], ["O", "1a", 0.5571, 0.0591, 0.9888], ["O", "1a", 0.7192, 0.37, 0.1164], ["O", "1a", 0.7323, 0.59, 0.65], ["O", "1a", 0.7064, 0.2611, 0.8577], ["O", "1a", 0.7912, 0.7663, 0.8622], ["O", "1a", 0.7417, 0.4103, 0.3713], ["O", "1a", 0.7624, 0.9103, 0.3715], ["O", "1a", 0.7641, 0.0916, 0.6506], ["O", "1a", 0.78, 0.8678, 0.1191], ["O", "1a", 0.9341, 0.5312, 0.9893], ["O", "1a", 0.9466, 0.2756, 0.5108]], "relaxed_in": "r²SCAN", "starting_structure": "a calculated one from the Materials Project"}, "ground_state": {"method": "r²SCAN", "program": "dft", "energy_above_hull_meV_per_atom": 0, "magnetic_order": "none"}, "notes_on_the_results": {"notes": ["By Löwdin's projections, Bi2's p orbital along the axis of Vzz holds 0.61 electrons, and the two across it 0.51 each on average; Bi3's p orbital along the axis of Vzz holds 0.61 electrons, and the two across it 0.51 each on average; Bi6's p orbital along the axis of Vzz holds 0.62 electrons, and the two across it 0.51 each on average. These counts move charge from anions to cations, so they compare only between sites with like neighbours, and to about 0.03 electron. In our tests an imbalance of under 0.2 electron followed the gradient poorly.", "Where the asymmetry is near 1, Vzz's sign and axis say little.", "The remaining notes are on the crystal's structure and ground state.", "The ground state's band edges weren't searched for again with spin–orbit coupling, so its gap with that may be too wide.", "Without spin–orbit coupling, a wide gap in r²SCAN of an oxide of Bi is typically within about 10% of the measured edge of absorption."]}, "run_times": {"this_property": ["r²SCAN single point with electric field gradients (38 atoms, 84 k-points, 800 eV cutoff): 2.6 min on 16 vCPUs (AMD EPYC).", "r²SCAN single point (38 atoms, 84 k-points): 66 s on 16 vCPUs (AMD EPYC).", "Together these used 59 vCPU-minutes."]}}